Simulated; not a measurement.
{"formula": "Mn2OF3", "space_group": "Cmcm", "property": "electric field gradients and quadrupole couplings", "method": {"name": "r²SCAN+U (U = 1.7 eV on Mn)", "program": "dft", "known_error": "In our tests on 74 crystals, none a known magnet or with a U, 83 quadrupole couplings lay typically 10% from the measured ones, but small ones can be far off, and in four salts with nearly degenerate d orbitals Fe's Mössbauer splittings were mostly 1.6 to 3 times too large."}, "notes": ["The gradients are for atoms at rest. Vzz is the tensor's principal value of largest size. A coupling is the size of eQVzz/h, for the isotope's tabulated quadrupole moment Q (Stone, IAEA, INDC(NDS)-0833, 2021). A site's number counts its element's sites in the structure's order.", "The gradients are those of the magnetic state, whose order, uneven filling of the orbitals or slight distortion can give a site a gradient or an asymmetry that the structure's symmetry forbids. Where it makes a site's atoms differ, the largest is given. An NQR line leaves out the hyperfine field of that order, which would split it.", "The remaining notes are on the crystal's structure and ground state.", "In our tests on five chlorides and bromides, the gap in r²SCAN with a U was up to 1.5 eV too narrow. We have tested no fluoride, whose gap may be several eV too narrow.", "r²SCAN+U can choose the wrong magnetic order, or give one to a crystal that really has none."], "caution": "Some of these results are doubtful; see the notes after them.", "values": {"sites": {"Mn1": {"Vzz_1e21_V_per_m2": -2.88, "asymmetry": 0.58, "Vzz_axis": "at 16° to its shortest bond (to O)", "isotope": "55Mn", "quadrupole_coupling_size_MHz": 23.0, "highest_NQR_line_MHz": 6.51}, "Mn2": {"Vzz_1e21_V_per_m2": -4.04, "asymmetry": 0.17, "Vzz_axis": "along b (along its bonds to F and O)", "isotope": "55Mn", "quadrupole_coupling_size_MHz": 32.3, "highest_NQR_line_MHz": 9.62}, "O": {"Vzz_1e21_V_per_m2": -9.68, "asymmetry": 0.12, "isotope": "17O", "quadrupole_coupling_size_MHz": 5.99, "highest_NQR_line_MHz": 1.79}, "F1": {"Vzz_1e21_V_per_m2": -6.76, "asymmetry": 0.33}, "F2": {"Vzz_1e21_V_per_m2": 7.92, "asymmetry": 0.94}}}, "structure": {"cell": {"a": 6.884, "b": 6.665, "c": 6.243}, "sites": [["Mn", "4a", 0, 0, 0], ["Mn", "4c", 0, 0.4626, 0.25], ["O", "4c", 0, 0.164, 0.25], ["F", "4c", 0, 0.7792, 0.25], ["F", "8e", 0.2937, 0, 0]], "relaxed_in": "r²SCAN+U (U = 1.7 eV on Mn)", "starting_structure": "a calculated one from the Alexandria database"}, "ground_state": {"method": "r²SCAN+U", "program": "dft", "energy_above_hull_meV_per_atom": 33, "magnetic_order": "ferromagnetic"}, "notes_on_the_results": {"notes": ["By Löwdin's projections, Mn1's d orbitals hold 4.98 electrons, and dxy + dx²−y² − (dxz + dyz)/2 − dz² is +0.23, with z along the axis of Vzz; Mn2's d orbitals hold 5.15 electrons, and dxy + dx²−y² − (dxz + dyz)/2 − dz² is +0.02, with z along the axis of Vzz. These counts move charge from anions to cations, so they compare only between sites with like neighbours, and to about 0.03 electron. A positive imbalance makes Vzz more positive, but uneven p orbitals, which aren't counted, often outweigh it.", "Where the asymmetry is near 1, Vzz's sign and axis say little.", "The remaining notes are on the crystal's structure and ground state.", "The electrons with a U may settle in several states, and this is the lowest that a search found in this cell."]}, "run_times": {"this_property": ["r²SCAN+U single point with electric field gradients (12 atoms, 256 k-points, spin-polarised): 68 s on 4 vCPUs (Intel Xeon).", "r²SCAN+U single point (12 atoms, 256 k-points, spin-polarised): 49 s on 4 vCPUs (Intel Xeon).", "Together these used 7.8 vCPU-minutes."]}}